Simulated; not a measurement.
{"material": "amorphous Ge₂₉Se₇₁", "family": "infrared chalcogenide glasses", "design": {"base": "Se", "second": "Ge", "second_percent": 29, "third": null, "third_percent": 0, "fourth": null, "fourth_percent": 0}, "nominal_atomic_percent": {"Ge": 29.0, "Se": 71.0}, "method": "One cell of this glass, which learned potentials quenched from the melt and DFT then relaxed. One cell's values scatter about the glass's. The melts were cooled under a load, which was chosen to bring six trial glasses near their measured densities. So fast a quench leaves more disorder than a real glass has, and the composition may really crystallise or unmix. VASP then calculated the cells in r²SCAN+rVV10 at one k-point, without spin. A learned potential proposes how the ions follow a strain or a field, and directions in which it slides are pinned. That can leave one cell's modulus a fifth too high. The moduli are Voigt's averages, an upper bound. Neighbours are counted within 0.4 Å of the sum of their covalent radii but not across four-membered rings, and their means are over the atoms. The mean bond length averages each kind of bond's median. The formation energy is from the elements' crystals and molecules, with no correction. The electrons' responses are plain r²SCAN's. The spectrum is of independent electrons on a finer mesh, with the empty bands raised by HSE06's shift. Tauc's line is fitted where α is 100,000 to 400,000 per cm. The index is at 1550 nm, from that spectrum alone. The index leaves out the defects' absorption, below the Tauc gap or under 0.25 eV in r²SCAN. A nearly gapless cell's index can be a fifth from the others'.", "check_against_measurements": {"summary": "Against measurements on chalcogenide films and glasses, this method's mean error, and its root-mean-square error in a change, were: density 3% low and 4% (32 cases, and 1 with no value); Young's modulus 14% low and 20% (32 cases); index 7% high and 11% (18 cases); dielectric constant κ 4% high and 24% (8 cases, and 2 with no value); Tauc gap 22% low and 29% (27 cases). Over amorphous materials of all sorts, they were 1% high and 2% for 50 bond lengths, and 1% high and 13% for 53 coordination numbers. Between like materials the Tauc gap did no better than predicting no change. There were too few cases to judge dielectric constant κ. No formation energy or thermal conductivity was compared.", "properties": {"density": {"bar": "met", "least_change_taken_as_resolved": "10%"}, "Young's modulus": {"bar": "missed, with an error in a change of 20%, against a bar of 13% and 44% for predicting no change", "least_change_taken_as_resolved": "22%"}, "refractive index": {"bar": "missed, with an error in a change of 11%, against a bar of 3.5% and 22% for predicting no change", "least_change_taken_as_resolved": "13%"}, "mean bond length": {"bar": "missed, with an error in a change of 2.7% among films, against a bar of 2% and 22% for predicting no change", "least_change_taken_as_resolved": "4%"}, "mean coordination number": {"bar": "missed, with an error in a change of 13% (15% among films), against a bar of 10% and 69% for predicting no change", "least_change_taken_as_resolved": "17%"}}, "failed": {"Tauc gap, between like materials": "an error in a change of 29%, against a bar of 9% and 24% for predicting no change"}}, "atoms_in_the_cell": {"Ge": 29, "Se": 71}, "density_g_per_cm3": 4.157, "youngs_modulus_gpa": 13.354, "mean_coordination": 2.58, "mean_bond_length_angstrom": 2.379, "formation_energy_ev_per_atom": -0.181, "static_dielectric_constant": 7.23, "refractive_index": 2.388, "tauc_gap_ev": 1.704, "bulk_modulus_gpa": 10.2, "shear_modulus_gpa": 5.209, "electronic_dielectric_constant": 5.691, "hse06_gap_between_levels_at_gamma_ev": 1.886, "failures": [], "structure_from_the_learned_potential": {"cubic_cell_side_angstrom": 14.695, "positions_angstrom": {"Ge": [[9.088, 2.821, 4.864], [12.213, 13.758, 11.264], [5.679, 8.223, 3.016], [3.293, 5.754, 10.294], [14.085, 6.444, 1.951], [14.681, 11.296, 10.085], [2.193, 1.74, 1.482], [7.743, 12.275, 7.549], [4.629, 0.039, 1.128], [6.58, 4.054, 13.309], [12.988, 10.839, 6.972], [11.097, 4.752, 2.719], [1.032, 10.114, 12.767], [2.411, 13.821, 3.926], [7.968, 9.41, 0.646], [6.21, 0.414, 12.625], [3.858, 14.424, 9.996], [1.796, 3.093, 10.01], [4.56, 14.103, 7.058], [4.522, 7.874, 6.456], [5.237, 5.344, 5.172], [9.482, 3.926, 14.299], [10.921, 6.48, 8.508], [12.163, 2.291, 12.577], [0.886, 8.639, 0.594], [9.789, 9.132, 7.734], [8.735, 13.434, 10.258], [12.929, 4.527, 9.742], [13.917, 11.704, 4.284]], "Se": [[1.527, 7.385, 2.484], [0.357, 10.274, 8.004], [3.942, 8.905, 8.54], [11.76, 2.448, 2.893], [4.261, 12.974, 2.666], [12.579, 4.551, 12.109], [4.734, 13.402, 11.973], [4.599, 9.488, 4.719], [5.171, 5.976, 13.463], [8.843, 13.883, 3.801], [13.09, 6.868, 9.399], [13.691, 13.354, 9.473], [8.156, 0.788, 11.341], [6.055, 10.82, 0.486], [8.025, 8.661, 2.89], [8.204, 10.241, 6.397], [2.147, 7.562, 9.201], [5.737, 3.031, 5.53], [7.955, 1.305, 3.375], [10.662, 1.874, 14.359], [11.392, 10.563, 8.694], [7.992, 7.784, 13.583], [5.3, 6.695, 11.245], [3.704, 3.889, 8.882], [1.891, 0.839, 10.748], [10.093, 10.32, 0.145], [3.317, 12.671, 8.477], [13.309, 13.808, 13.379], [10.367, 12.302, 11.59], [9.411, 13.909, 8.018], [1.314, 10.951, 0.274], [3.093, 6.067, 5.919], [14.3, 4.474, 0.579], [4.737, 8.922, 0.932], [14.217, 1.276, 13.205], [6.245, 13.007, 5.831], [13.165, 9.552, 4.99], [1.874, 4.031, 1.016], [8.635, 4.462, 12.142], [10.695, 7.438, 6.358], [9.941, 8.979, 12.873], [1.677, 4.756, 11.719], [9.151, 7.706, 9.562], [5.44, 0.894, 8.683], [2.722, 0.227, 14.407], [13.325, 12.066, 2.024], [10.008, 13.523, 1.815], [12.858, 12.999, 5.958], [5.018, 2.46, 12.539], [3.094, 0.615, 5.66], [1.593, 11.691, 4.597], [5.339, 5.885, 2.859], [1.766, 7.906, 13.196], [2.14, 11.361, 11.122], [6.758, 14.384, 0.143], [4.415, 2.114, 2.262], [12.716, 6.081, 3.842], [14.479, 3.1, 8.689], [7.708, 3.126, 6.803], [13.53, 10.144, 11.826], [7.452, 3.653, 0.773], [7.003, 11.879, 9.763], [9.029, 4.967, 3.833], [13.24, 8.264, 0.671], [10.85, 4.123, 8.602], [0.766, 0.614, 3.021], [11.39, 2.347, 5.213], [6.604, 6.723, 6.52], [11.469, 1.217, 10.577], [10.894, 5.626, 0.514], [12.234, 14.112, 2.257]]}}, "structure_relaxed_by_dft": {"cubic_cell_side_angstrom": 14.551, "positions_angstrom": {"Ge": [[9.047, 2.745, 4.854], [12.229, 13.682, 11.084], [5.682, 8.144, 2.973], [3.198, 5.719, 10.213], [14.009, 6.414, 2.078], [14.53, 11.153, 9.915], [2.178, 1.792, 1.507], [7.65, 12.202, 7.46], [4.608, 0.041, 1.171], [6.478, 3.997, 13.162], [12.772, 10.725, 6.779], [11.051, 4.665, 2.702], [1.038, 9.99, 12.642], [2.297, 13.737, 3.906], [7.931, 9.45, 0.636], [6.165, 0.336, 12.543], [3.846, 14.195, 9.961], [1.808, 3.001, 9.936], [4.463, 14.014, 6.996], [4.441, 7.779, 6.388], [5.204, 5.254, 5.125], [9.385, 3.937, 14.173], [10.746, 6.413, 8.383], [12.04, 2.327, 12.474], [0.926, 8.602, 0.694], [9.593, 9.043, 7.589], [8.733, 13.282, 10.187], [12.813, 4.479, 9.613], [13.719, 11.545, 4.087]], "Se": [[1.614, 7.353, 2.58], [0.276, 10.111, 7.828], [3.812, 8.803, 8.46], [11.684, 2.35, 2.824], [4.155, 12.832, 2.688], [12.412, 4.593, 11.97], [4.706, 13.147, 11.93], [4.506, 9.387, 4.644], [4.99, 5.854, 13.37], [8.791, 13.645, 3.951], [12.949, 6.817, 9.207], [13.609, 13.211, 9.227], [8.113, 0.76, 11.282], [5.957, 10.834, 0.554], [8.015, 8.617, 2.863], [8.031, 10.181, 6.259], [2.005, 7.446, 9.064], [5.722, 2.956, 5.56], [7.901, 1.193, 3.423], [10.546, 1.862, 14.242], [11.224, 10.446, 8.546], [7.862, 7.796, 13.473], [5.108, 6.776, 11.232], [3.735, 3.832, 8.856], [1.883, 0.752, 10.695], [10.102, 10.236, 0.091], [3.315, 12.483, 8.391], [13.471, 13.736, 13.12], [10.418, 12.201, 11.501], [9.339, 13.826, 7.941], [1.487, 10.873, 0.262], [3.034, 5.951, 5.852], [14.206, 4.571, 0.539], [4.752, 8.837, 0.879], [14.155, 1.434, 13.05], [6.144, 12.955, 5.748], [12.949, 9.394, 4.811], [1.912, 4.069, 0.962], [8.535, 4.468, 12.012], [10.475, 7.332, 6.215], [9.728, 9.029, 12.579], [1.593, 4.667, 11.625], [8.979, 7.645, 9.449], [5.402, 0.868, 8.665], [2.694, 0.23, 14.314], [13.314, 12.026, 1.803], [9.783, 13.072, 1.932], [12.551, 12.85, 5.682], [4.946, 2.372, 12.415], [2.932, 0.668, 5.665], [1.515, 11.58, 4.549], [5.363, 5.796, 2.804], [1.664, 7.756, 13.129], [2.156, 11.122, 10.92], [6.744, 14.213, 0.215], [4.413, 2.124, 2.301], [12.661, 5.91, 3.947], [14.374, 3.046, 8.569], [7.697, 3.121, 6.811], [13.364, 10.136, 11.748], [7.359, 3.573, 0.772], [7.047, 11.673, 9.688], [8.934, 4.852, 3.73], [13.128, 8.315, 0.932], [10.704, 4.053, 8.529], [0.673, 0.728, 3.022], [11.362, 2.268, 5.158], [6.555, 6.651, 6.468], [11.403, 1.257, 10.443], [10.826, 5.626, 0.523], [11.985, 13.905, 2.076]]}}, "run_times": ["melt and quench on a learned NEP in LAMMPS, and an anneal on PET-MAD-S 1.6, 6 runs (100 atoms): 1,033 to 1,195 s each on 4 vCPUs (AMD EPYC).", "r²SCAN+rVV10 relaxation in VASP, 6 runs (100 atoms): 370 to 1,486 s each on 16 vCPUs (AMD EPYC, Intel Xeon).", "r²SCAN response to a field in VASP, 4 runs (100 atoms): 935 to 3,420 s each on 16 vCPUs (AMD EPYC, Intel Xeon).", "r²SCAN+rVV10 force constants in VASP, 4 runs (100 atoms): 425 to 513 s each on 16 vCPUs (AMD EPYC, Intel Xeon).", "r²SCAN+rVV10 elastic constants in VASP, 6 runs (100 atoms): 825 to 1,074 s each on 16 vCPUs (AMD EPYC, Intel Xeon).", "HSE06 levels in VASP, 4 runs (100 atoms): 151 to 190 s each on 16 vCPUs (Intel Xeon).", "r²SCAN optical spectrum in VASP, 4 runs (100 atoms): 423 to 475 s each on 16 vCPUs (Intel Xeon)."]}